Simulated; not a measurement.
{"formula": "LaTe3", "space_group": "Cmcm", "property": "sound speeds, the Debye temperature, and rough estimates of the thermal conductivity", "method": {"name": "Christoffel's equation for sound, starting from the crystal as relaxed in AM05", "program": "VASP 6.6.1", "run_in": "AM05", "by_quantity": ["Debye temperature, longitudinal speed of sound, transverse speed of sound: AM05, from the elastic constants"], "in_general": "The elastic constants, from strained cells in the ground state's own method, give the speeds and the Debye temperature. Cahill's model gives the conductivity of a glass, and Slack's formula a rough one for the crystal, with no scattering calculated and the anharmonicity guessed from Poisson's ratio. In our test on 51 measured crystals, with r²SCAN's elastic constants, Slack's was typically off by a factor of 2.6, either way. The ground state's own program gives the stresses. Our own scripts fit the elastic constants to them, and apply the published formulas.", "caveats": ["AM05 has no long-range dispersion forces, so any speed that rests on contacts between neutral layers, chains or molecules is unsure."]}, "notes": ["AM05 has no long-range dispersion forces, so any speed that rests on contacts between neutral layers, chains or molecules is unsure."], "caution": "Some of these results are doubtful; see the notes after them.", "structure": {"cell": {"a": 4.365, "b": 27.508, "c": 4.364}, "sites": [["La", "4c", 0, 0.1727, 0.25], ["Te", "4c", 0, 0.2938, 0.25], ["Te", "4c", 0, 0.5787, 0.25], ["Te", "4c", 0, 0.9214, 0.25]], "relaxed_in": "AM05", "starting_structure": "a calculated one from the Materials Project"}, "values": {"longitudinal_sound_speed_of_a_polycrystal_in_km/s": 2.22, "shear_sound_speed_of_a_polycrystal_in_km/s": 1.33, "Debye_mean_of_the_sound_speeds_in_km/s": 0.86, "highest_sound_speed_in_any_direction_in_km/s": 4.31, "lowest_sound_speed_in_any_direction_in_km/s": 0.57, "acoustic_impedance_of_a_polycrystal_in_MRayl": 14.7, "Debye_temperature_from_the_elastic_constants_in_K": 80, "least_lattice_thermal_conductivity_at_300_K_by_Cahill's_model_in_W/(m_K)": 0.26, "lattice_thermal_conductivity_at_300_K_by_Slack's_formula_in_W/(m_K)": null}, "notes_on_the_results": {"notes": ["Sound, from the elastic constants by VASP's AM05: in a polycrystal 2.22 km/s lengthwise and 1.33 in shear, from a bulk modulus of 17.2 GPa, a shear modulus of 11.6 GPa and a density of 6.61 g/cm³. Its acoustic impedance is 14.7 MRayl.", "The three waves' speeds in km/s are 3.68, 2.78 and 0.65 along a; 0.65, 0.64 and 0.58 along b; 3.68, 2.78 and 0.64 along c. Over all directions they range from 0.57 to 4.31.", "Debye temperature: 80 K, from a mean speed of 0.86 km/s, which is over the single crystal's directions and weights the slowest waves most.", "Cahill's model gives 0.26 W/(m K) at 300 K for the conductivity that its lattice would have as a glass, which is roughly the least that it could have.", "In AM05 it is a metal, whose electrons carry and scatter heat, so Slack's estimate is left out.", "A strain moves atoms by up to 0.14 Å, so a constant may depend on the strain's size."]}, "run_times": {"this_calculation": ["The learned potential PET-OMat, finite-difference Hessian to precondition DFT's relaxation, 7 runs (8 atoms): 8 to 11 s each on 4 vCPUs (Intel Xeon), summing to 68 s.", "VASP, AM05 relaxation in a fixed cell for the elastic constants, 7 runs (8 atoms, 16×16×16 k-mesh): from 72 min (5 steps) to 2.6 h (4 steps) on 16 vCPUs, summing to 14 h.", "VASP, AM05 single point for the elastic constants (8 atoms, 16×16×16 k-mesh): 26 min on 16 vCPUs (AMD EPYC).", "Together these used 231 vCPU-hours."]}}